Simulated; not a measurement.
{"material": "monolayer MoSi₂N₄ on Cd(0001)", "family": "contacts to monolayer semiconductors", "design": {"channel": "MoSi2N4", "contact": "Cd", "face": null}, "system": "monolayer MoSi₂N₄ on Cd(0001)", "channel": "MoSi₂N₄", "contact": "Cd", "contact_structure": "hcp", "contact_face": "(0001)", "method": "One unstrained sheet on a slab of the contact, relaxed in r²SCAN+rVV10 by our DFT code, with 0.1 eV of Gaussian smearing, from a structure that the learned potential PET-MAD had chosen and relaxed. The free sheet's HSE06 band edges, with spin–orbit shifts from r²SCAN in VASP, are placed by the electrostatic potential at the sheet's innermost atoms. The values are the cells' weighted mean.", "check_against_measurements": {"summary": "Against published spectra of 18 monolayers on clean conductors (such as those of Bruix et al.), hole barriers were 0.20 eV off (root mean square, and 0.64 at worst), and the change from one channel to another 0.13 eV off, while three monolayer transistors' electron barriers (Xing et al. and Liu et al.) were 0.16 to 0.63 eV under the calculated ones. The change from one contact to another is much less sure: in those spectra it was 0.23 eV off, no better than predicting no change (0.20), and in devices, mostly of thicker flakes that were calculated as one sheet, it was 0.34 eV off against 0.42, a gain that rests on one laboratory's series, with only 5 of 14 large calculated changes measured at half their size or more. One more measured contact gave no result, as its relaxation didn't settle. A later comparison, with one spectrum each of MoSSe, WSSe, PtTe₂, phosphorene, arsenene and PbI₂ (such as that of Sakano et al.), was worse: their hole barriers were 0.38 eV off (0.73 for phosphorene), and a change of channel 0.41 eV, against 0.73 for predicting none. Beyond those, only the dichalcogenides of Mo and W, PtSe₂, InSe and GaSe were compared. The other properties, the metallic compounds and most of the other contacts weren't.", "properties": {"electron barrier": {"bar": "missed, with an error of 0.23 eV in a change of contact in spectra, against 0.20 for predicting no change, though it met the bar in devices and, over all the spectra, for a change of channel", "least_change_taken_as_resolved": "0.45 eV"}, "hole barrier": {"bar": "missed, with an error of 0.23 eV in a change of contact in spectra, against 0.20 for predicting no change, though it met the bar in devices and, over all the spectra, for a change of channel", "least_change_taken_as_resolved": "0.45 eV"}}, "failed": {"a barrier's change between two contacts, against spectra": "an error in a change of 0.23 eV, against a bar of 0.40 and 0.20 for predicting no change, though it beat that against devices"}}, "limits": "This is an ideal, clean and static contact to an undoped sheet, unlike a metal that is evaporated straight onto one. The free sheet's edges are moved rigidly, which leaves out the contact's screening of the gap and the mixing of their states. Barriers read from transistors can be far lower. Only pure Fe, Co and Ni have spin, and no charge density wave is looked for, though a contact's free top layer can relax into one. The sheet can shift one thin slab's work function by up to about 0.3 eV.", "definitions": "The electron barrier is the sheet's conduction edge less the Fermi level, and the hole barrier the Fermi level less its valence edge. The spacing is between the two facing planes of atoms. The work of separation parts the two without letting either relax.", "free_sheet": {"structure": "MoSi₂N₄ type (α₁)", "lattice_A": [2.889, 2.889], "ionisation_energy_eV": 5.873, "electron_affinity_eV": 3.496}, "values": {"electron_barrier_eV": 0.065, "hole_barrier_eV": 2.312, "work_function_of_slab_underside_eV": 3.92, "vacuum_level_change_on_adding_sheet_eV": -0.373, "rigid_work_of_separation_J_per_m2": 0.399, "spacing_between_outer_planes_A": 3.315}, "cells": [{"contact_thickness": "4 planes", "contact_strains": [-0.0196, -0.0196], "area_A2": 7.23, "weight": 0.5, "values": {"electron_barrier_eV": 0.066, "hole_barrier_eV": 2.311, "work_function_of_slab_underside_eV": 3.948, "vacuum_level_change_on_adding_sheet_eV": -0.396, "rigid_work_of_separation_J_per_m2": 0.398, "spacing_between_outer_planes_A": 3.31}, "largest_force_eV_per_A": 0.008, "structure_from_learned_potential": {"cell_A": [[2.889, 0.0, 0.0], [-1.445, 2.502, 0.0], [0.0, 0.0, 33.039]], "symbols": ["Mo", "N", "Si", "N", "N", "Si", "N", "Cd", "Cd", "Cd", "Cd"], "positions_A": [[0.013, 1.674, 22.54], [0.012, 3.343, 23.799], [0.013, 3.342, 25.535], [1.458, 2.508, 26.039], [0.013, 3.343, 21.273], [0.014, 3.342, 19.56], [1.459, 2.508, 19.035], [0.01, 0.0, 16.015], [0.0, 1.668, 12.962], [0.0, 0.0, 9.977], [0.0, 1.668, 7.0]]}, "structure_after_dft": {"cell_A": [[2.889, 0.0, 0.0], [-1.445, 2.502, 0.0], [0.0, 0.0, 33.039]], "symbols": ["Mo", "N", "Si", "N", "N", "Si", "N", "Cd", "Cd", "Cd", "Cd"], "positions_A": [[0.005, 1.668, 22.49], [0.005, 3.336, 23.734], [0.005, 3.336, 25.469], [1.45, 2.502, 25.966], [0.005, 3.336, 21.245], [0.005, 3.336, 19.514], [1.45, 2.502, 19.016], [0.001, 0.0, 15.706], [0.0, 1.668, 12.953], [0.0, 0.0, 10.235], [0.0, 1.668, 7.508]]}}, {"contact_thickness": "5 planes", "contact_strains": [-0.0196, -0.0196], "area_A2": 7.23, "weight": 0.5, "values": {"electron_barrier_eV": 0.064, "hole_barrier_eV": 2.313, "work_function_of_slab_underside_eV": 3.893, "vacuum_level_change_on_adding_sheet_eV": -0.35, "rigid_work_of_separation_J_per_m2": 0.4, "spacing_between_outer_planes_A": 3.32}, "largest_force_eV_per_A": 0.027, "structure_from_learned_potential": {"cell_A": [[2.889, 0.0, 0.0], [-1.445, 2.502, 0.0], [0.0, 0.0, 36.044]], "symbols": ["Mo", "N", "Si", "N", "N", "Si", "N", "Cd", "Cd", "Cd", "Cd", "Cd"], "positions_A": [[1.445, -0.828, 25.546], [1.444, 0.841, 26.804], [1.444, 0.841, 28.54], [2.889, 0.008, 29.044], [1.444, 0.841, 24.278], [1.447, 0.84, 22.565], [2.891, 0.006, 22.04], [0.004, -0.0, 19.027], [0.0, 1.668, 15.982], [0.0, 0.0, 12.977], [0.0, 1.668, 9.986], [0.0, 0.0, 7.0]]}, "structure_after_dft": {"cell_A": [[2.889, 0.0, 0.0], [-1.445, 2.502, 0.0], [0.0, 0.0, 36.044]], "symbols": ["Mo", "N", "Si", "N", "N", "Si", "N", "Cd", "Cd", "Cd", "Cd", "Cd"], "positions_A": [[1.442, -0.833, 25.47], [1.442, 0.835, 26.714], [1.442, 0.835, 28.45], [2.887, 0.001, 28.946], [1.442, 0.836, 24.225], [1.442, 0.835, 22.493], [2.887, 0.001, 21.996], [-0.0, 0.001, 18.676], [0.0, 1.668, 15.853], [0.0, 0.0, 13.123], [0.0, 1.668, 10.395], [0.0, 0.0, 7.597]]}}], "notes_on_the_results": {"notes": ["in the slab's own method the sheet's conduction edge lies at −0.01 eV from the Fermi level, so with 0.1 eV of smearing electrons enter that band and hold the Fermi level there; the electron barrier uses HSE06's edge with its spin–orbit shift, which lies at +0.07 eV from that one"]}, "run_times": ["starting structure from the learned potential PET-MAD, 2 runs (11 to 12 atoms): 22 to 23 s each on 16 vCPUs (AMD EPYC).", "r²SCAN+rVV10 relaxation in our DFT code, 2 runs (11 to 12 atoms): 157 to 179 s each on 16 vCPUs (AMD EPYC, Intel Xeon).", "r²SCAN+rVV10 single point in our DFT code, 2 runs (11 to 12 atoms): 51 to 75 s each on 16 vCPUs (AMD EPYC, Intel Xeon).", "r²SCAN+rVV10 single points on the whole and its two parts in our DFT code, 2 runs (11 to 12 atoms): 41 to 47 s each on 16 vCPUs (AMD EPYC)."]}